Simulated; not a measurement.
{"formula": "Ca5AgCl12", "space_group": "C2/m", "property": "band gap", "method": {"name": "HSE06, without phonons or spin–orbit coupling", "program": "dft", "known_error": "We have no test on such magnets, and in our tests on 44 magnetic insulators of 3d metals HSE06 missed the measured gap by 0.7 eV on average."}, "notes": ["Whether the gap is direct is left open, since the calculated cell is nearly 3 copies of a smaller one, whose bands it folds together.", "The remaining notes are on the crystal's structure and ground state.", "r²SCAN+rVV10 can choose the wrong magnetic order, or give one to a crystal that really has none."], "caution": "The crystal's structure or ground state is in some doubt; see the notes after the results.", "structure": {"cell": {"a": 7.076, "b": 11.958, "c": 11.75, "beta": 103.52}, "sites": [["Ag", "2a", 0, 0, 0], ["Ca", "2d", 0, 0.5, 0.5], ["Ca", "4g", 0, 0.3376, 0], ["Ca", "4h", 0, 0.166, 0.5], ["Cl", "4i", 0.1227, 0, 0.3767], ["Cl", "4i", 0.2992, 0, 0.8683], ["Cl", "8j", 0.1985, 0.1541, 0.1165], ["Cl", "8j", 0.1195, 0.3321, 0.3751]], "relaxed_in": "r²SCAN+rVV10", "starting_structure": "a calculated one from the Alexandria database"}, "values": {"band_gap_eV": 1.57, "gap_type": null, "least_direct_gap_eV": null, "sizes_of_the_largest_moments_within_atomic_spheres_μB": {"Ag": 0.43, "Cl": 0.12}}, "ground_state": {"method": "r²SCAN+rVV10", "program": "dft", "energy_above_hull_meV_per_atom": 47, "band_gap_eV": 0.62, "magnetic_order": "ferromagnetic", "kind_of_order_is_decided_in_this_method": false}, "notes_on_the_results": {"notes": ["The remaining notes are on the crystal's structure and ground state.", "The magnetic order is undecided, since the lowest states are too close to rank with confidence."]}, "run_times": {"this_property": ["HSE06 single point with band energies (18 atoms, 18 k-points, bands at 6 k-points, spin-polarised): 83 s on 16 vCPUs (Intel Xeon)."]}}